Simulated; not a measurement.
{"formula": "TiV2Ga", "space_group": "Ama2", "property": "orbital make-up of the electronic states", "method": {"name": "r²SCAN, with Löwdin's projections of the states", "program": "our DFT code", "known_error": "In our tests on 61 crystals, our DFT code and VASP agreed within 0.05 eV on a centre and 1 point on a share nine times in ten, but another choice of orbitals often changes a share by 10 to 60% of itself, and typically moves a centre by 0.1 eV, or by 0.3 for an early metal's d and 0.7 for a metal's p."}, "notes": ["Our DFT code projects the states on free atoms' orbitals, made orthogonal by Löwdin's method, and our own script averages over energy, so counts and shares are approximate.", "A shell's centre is the mean energy of the middle 80% of its filled states, over all its element's atoms, and its marks are the means around their 10% and 90% points. Its count includes its share of the bonds, so a formally empty shell has one too.", "Energies are from the Fermi level, and states are counted down to −17 eV. A shell may have gaps between its marks, so its centre is a mean and needn't be a level. Weight in a distant band can pull a mark far out, and the centre too.", "Densities of states are of both spins, and are converged to about 5%, except beside narrow peaks and in dips. Those at the Fermi level are averaged over about 0.1 eV, so beside a steep edge they take in its tail.", "The rest of the states lies in shells that aren't named, such as most elements' outer s, or in no orbital, as between the atoms. Most metals' empty p shells aren't projected on, so their neighbours' counts and shares take in part of that weight.", "The remaining notes are on the crystal's structure and ground state.", "r²SCAN can give a metal moments that are too large, or that the real one lacks, and can choose the wrong order."], "caution": "The crystal's structure or ground state is in some doubt; see the notes after the results.", "structure": {"cell": {"a": 4.871, "b": 6.969, "c": 6.968}, "sites": [["Ti", "4b", 0.25, 0.129, 0], ["V", "4a", 0, 0, 0.3784], ["V", "4b", 0.25, 0.3786, 0.2544], ["Ga", "4b", 0.25, 0.2476, 0.6262]], "relaxed_in": "r²SCAN", "starting_structure": "a calculated one from the Open Quantum Materials Database"}, "values": {"filled_shells": {"Ti 3d": {"electrons_per_atom": 2.9, "centre_eV": -1.61, "lower_mark_eV": -3.8, "upper_mark_eV": -0.3}, "V 3d": {"electrons_per_atom": 3.9, "centre_eV": -1.5, "lower_mark_eV": -3.2, "upper_mark_eV": -0.4}, "Ga 4s": {"electrons_per_atom": 1.2, "centre_eV": -7.16, "lower_mark_eV": -8.2, "upper_mark_eV": -4.5}, "Ga 4p": {"electrons_per_atom": 2.8, "centre_eV": -2.72, "lower_mark_eV": -4.4, "upper_mark_eV": -0.9}}, "states_at_the_fermi_level_per_eV_per_atom": 0.79, "mean_states_per_eV_per_atom_in_ranges_from_the_fermi_level": {"−1.5 to 0 eV": 1.02, "−0.3 to 0 eV": 0.82, "0 to 0.3 eV": 0.77, "0 to 1.5 eV": 0.83}, "shares_at_the_fermi_level_percent": {"V 3d": 49, "Ti 3d": 36, "Ga 4p": 7, "Ga 4s": 1, "the rest": 7}, "states_at_the_fermi_level_per_eV_per_atom_of_its_element": {"Ti 3d": 1.14, "V 3d": 0.77, "Ga 4s": 0.017, "Ga 4p": 0.22}}, "ground_state": {"method": "r²SCAN", "program": "our DFT code", "energy_above_hull_meV_per_atom": 44, "magnetic_order": "antiferromagnetic"}, "notes_on_the_results": {"notes": ["Within 1.5 eV of the Fermi level the density of states, per eV and atom and averaged over about 0.1 eV, is highest (1.90) at the lower end of that range. Within 1.5 eV of the Fermi level it is lowest (0.59) at +0.95 eV.", "The remaining notes are on the crystal's structure and ground state.", "In its magnetic order, a distortion strains the crystal by up to 1.6% and shifts atoms by up to 0.05 Å, which is averaged out in the structure that is given."]}, "run_times": {"this_property": ["Our DFT code, r²SCAN single point with density of states (16 atoms, 175 k-points, 1,400-point k-mesh for the density of states, spin-polarised): 2.8 min on 16 vCPUs (AMD EPYC)."]}}